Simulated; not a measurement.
{"material": "amorphous Al₀.₉La₀.₁O₁.₅ on Ge₇Sn", "family": "amorphous insulators on silicon, germanium and other cubic channels", "design": {"channel": "Ge7Sn", "host": "Al", "guest": "La", "share": 0.1, "nitrogen": 0}, "what": "one cell of amorphous Al₀.₉La₀.₁O₁.₅", "formula": "Al43La5O72", "method": "Quenched from the melt with the learned potential PET-MAD, which also gave the vibrations, and relaxed with its cell in r²SCAN (our DFT code). The gap with vibrations is from one snapshot, so its difference from the gap at rest is noisy. A gap is at Γ. It passes over one filled level for every 20 anions, and up to as many empty ones that are spread over fewer than ten atoms. Our DFT code is version 0.2.0, and VASP is version 6.6.1, in our patched build r10. PET-MAD gives forces in two ways, as the gradient of its energy and by a quicker direct prediction, which needn't agree with it. This cell was quenched with the gradient, and the glasses in the method's own check against measurements with the direct forces. The optical permittivity is from r²SCAN in VASP.", "check_against_measurements": {"summary": "This method failed its check, against internal photoemission from one group on 12 channels and photoemission from seven groups on silicon. Between channels, a change in the insulator's conduction edge over the channel's valence edge was 0.68 eV off (root mean square), where 0.5 was allowed and predicting no change gives 0.70. A change of insulator was 0.69 eV off for electrons, against 0.64, and 0.87 for holes, against 0.92. Without silica, both were about twice as far off as predicting no change. Against internal photoemission, the conduction edges of insulators other than silica lay 0.5 eV too low on silicon, on average, and 0.5 eV too high on germanium. Barriers for holes were 0.7 eV too high on average, and Al₂O₃'s and HfO₂'s on silicon 0.9 to 2.3 eV too high. Nine of the alloy channels weren't compared, SiGe among them. The channel's gap, which the barrier for electrons subtracts, is unchecked, as are the density, the permittivity and the bonds.", "properties": {}}, "caveats": ["By our own rule, a cell is partly crystallised if its cations' strongest Bragg peak is over half a perfect crystal's. Glassy ones have 0.15 to 0.4 of it, and some lie between.", "The hybrid's gaps of these glasses can miss those of real films by about 2 eV either way. Silica's is 9.9 eV against a measured 8.9 (Afanas'ev and Stesmans, 2000)."], "quench_ps": 13.8, "partly_crystallised": false, "density_g_cm3": 3.311, "optical_permittivity_zz": 2.749, "gap_ev": {"r2scan": 4.46, "hse06": 5.512, "dielectric_dependent_pbe0": 7.359, "dielectric_dependent_pbe0_with_vibrations": 7.039}, "cations": {"Al": {"anions_around": 4.442, "median_bond_angstrom": 1.802}, "La": {"anions_around": 6.8, "median_bond_angstrom": 2.524}}, "largest_force_left_ev_angstrom": 0.025, "structure_from_learned_potential": {"lattice_angstrom": [[11.439, 0.0, 0.0], [0.0, 11.439, 0.0], [0.0, 0.0, 11.439]], "sites_fractional": [["O", 0.3164, 0.0009, 0.5332], ["O", 0.2778, 0.2222, 0.3811], ["O", 0.3124, 0.7701, 0.4378], ["O", 0.1547, 0.8714, 0.9061], ["O", 0.6721, 0.5424, 0.2608], ["Al", 0.9951, 0.9793, 0.4645], ["Al", 0.4814, 0.1969, 0.647], ["O", 0.6941, 0.8107, 0.9334], ["O", 0.5214, 0.7243, 0.2856], ["La", 0.0819, 0.7999, 0.1976], ["O", 0.5747, 0.2782, 0.5515], ["O", 0.7661, 0.8826, 0.7038], ["Al", 0.8785, 0.6396, 0.4632], ["O", 0.0884, 0.2088, 0.2282], ["Al", 0.6978, 0.3459, 0.969], ["O", 0.7124, 0.4241, 0.8137], ["Al", 0.6546, 0.6447, 0.6015], ["O", 0.121, 0.4128, 0.6057], ["O", 0.1399, 0.4216, 0.3786], ["Al", 0.3316, 0.7269, 0.9934], ["Al", 0.1402, 0.3095, 0.7142], ["La", 0.8611, 0.1958, 0.2346], ["Al", 0.6753, 0.6964, 0.2996], ["Al", 0.8048, 0.0157, 0.6261], ["Al", 0.386, 0.1093, 0.2983], ["O", 0.7255, 0.3231, 0.3813], ["O", 0.759, 0.656, 0.7177], ["O", 0.2573, 0.0029, 0.2922], ["Al", 0.137, 0.7493, 0.8019], ["O", 0.5504, 0.2702, 0.766], ["La", 0.3009, 0.9962, 0.0303], ["O", 0.5913, 0.5017, 0.6252], ["O", 0.9972, 0.2592, 0.7493], ["Al", 0.7377, 0.9497, 0.846], ["O", 0.7245, 0.6671, 0.4617], ["Al", 0.8631, 0.3353, 0.7661], ["La", 0.4024, 0.8827, 0.6907], ["O", 0.7082, 0.0991, 0.3158], ["O", 0.272, 0.8016, 0.1138], ["O", 0.5924, 0.2331, 0.9957], ["Al", 0.8693, 0.7689, 0.698], ["Al", 0.5348, 0.1448, 0.8641], ["Al", 0.4611, 0.5672, 0.6819], ["Al", 0.7369, 0.9731, 0.4008], ["O", 0.518, 0.9116, 0.1117], ["Al", 0.7989, 0.552, 0.8242], ["O", 0.245, 0.6592, 0.8871], ["O", 0.6119, 0.483, 0.0077], ["O", 0.9481, 0.6934, 0.5904], ["O", 0.1137, 0.013, 0.1221], ["Al", 0.7217, 0.549, 0.1017], ["O", 0.1428, 0.6108, 0.4907], ["Al", 0.8488, 0.3554, 0.4848], ["Al", 0.9993, 0.904, 0.922], ["Al", 0.1083, 0.2706, 0.3718], ["O", 0.9521, 0.2782, 0.4049], ["O", 0.458, 0.9667, 0.3431], ["O", 0.9623, 0.0407, 0.6102], ["O", 0.4121, 0.6133, 0.0606], ["O", 0.9535, 0.6441, 0.3315], ["Al", 0.3229, 0.9169, 0.4046], ["Al", 0.2537, 0.5365, 0.7879], ["O", 0.8485, 0.971, 0.9515], ["Al", 0.1801, 0.7607, 0.5231], ["O", 0.114, 0.5999, 0.7402], ["O", 0.7583, 0.3821, 0.1275], ["O", 0.8493, 0.9185, 0.4871], ["O", 0.7898, 0.3193, 0.6257], ["O", 0.6914, 0.0671, 0.5273], ["O", 0.487, 0.0612, 0.7094], ["Al", 0.0834, 0.562, 0.3503], ["O", 0.9202, 0.4819, 0.7572], ["O", 0.1101, 0.1138, 0.4422], ["O", 0.9753, 0.7954, 0.8038], ["Al", 0.0804, 0.1585, 0.0773], ["Al", 0.0138, 0.5398, 0.6384], ["O", 0.3657, 0.4517, 0.4323], ["O", 0.9548, 0.7993, 0.0405], ["Al", 0.234, 0.4821, 0.5164], ["O", 0.5195, 0.7084, 0.6439], ["O", 0.7426, 0.7015, 0.1508], ["O", 0.1731, 0.1614, 0.6715], ["O", 0.1861, 0.2081, 0.9903], ["O", 0.0198, 0.0552, 0.8609], ["Al", 0.8098, 0.7514, 0.0215], ["Al", 0.4639, 0.5007, 0.9728], ["O", 0.0976, 0.8647, 0.4459], ["Al", 0.1138, 0.0597, 0.2802], ["Al", 0.5587, 0.876, 0.973], ["Al", 0.6382, 0.1873, 0.434], ["Al", 0.4781, 0.2684, 0.1], ["O", 0.908, 0.4946, 0.5127], ["O", 0.3853, 0.1529, 0.9004], ["O", 0.4925, 0.1919, 0.3782], ["Al", 0.4028, 0.3036, 0.4412], ["Al", 0.6596, 0.3934, 0.2565], ["O", 0.6837, 0.8593, 0.316], ["O", 0.391, 0.3675, 0.0111], ["Al", 0.8794, 0.1213, 0.9109], ["O", 0.2116, 0.8006, 0.6701], ["O", 0.8112, 0.5979, 0.9703], ["O", 0.5994, 0.0055, 0.8962], ["O", 0.3526, 0.2466, 0.5814], ["O", 0.7919, 0.086, 0.7699], ["Al", 0.2988, 0.2787, 0.9237], ["Al", 0.2437, 0.1357, 0.5312], ["O", 0.4227, 0.8304, 0.9111], ["O", 0.5204, 0.3564, 0.2171], ["O", 0.9334, 0.1663, 0.0527], ["Al", 0.5403, 0.875, 0.2545], ["O", 0.3177, 0.5383, 0.6403], ["O", 0.9697, 0.0086, 0.3085], ["Al", 0.6429, 0.361, 0.675], ["Al", 0.0366, 0.1094, 0.7216], ["La", 0.3685, 0.6013, 0.2667], ["O", 0.2338, 0.3767, 0.8176], ["O", 0.1702, 0.6217, 0.2417], ["O", 0.4263, 0.5305, 0.8269], ["O", 0.818, 0.2681, 0.9007], ["O", 0.3984, 0.1483, 0.1518]]}, "structure_after_r2scan": {"lattice_angstrom": [[11.787, 0.167, 0.02], [0.167, 11.437, -0.077], [0.02, -0.077, 11.189]], "sites_fractional": [["O", 0.3088, 0.0069, 0.5353], ["O", 0.3016, 0.217, 0.3768], ["O", 0.3162, 0.7763, 0.4504], ["O", 0.1301, 0.853, 0.9345], ["O", 0.6704, 0.5376, 0.2658], ["Al", 0.9868, 0.9616, 0.4588], ["Al", 0.4842, 0.1966, 0.6453], ["O", 0.6976, 0.8149, 0.9338], ["O", 0.5192, 0.7207, 0.2915], ["La", 0.0953, 0.8068, 0.1649], ["O", 0.5744, 0.2791, 0.55], ["O", 0.7703, 0.8841, 0.7026], ["Al", 0.8762, 0.6303, 0.4631], ["O", 0.0875, 0.2194, 0.2245], ["Al", 0.6947, 0.3428, 0.9687], ["O", 0.7111, 0.4232, 0.8126], ["Al", 0.6505, 0.6417, 0.6044], ["O", 0.12, 0.4156, 0.608], ["O", 0.1389, 0.4271, 0.3763], ["Al", 0.3439, 0.7281, 0.9893], ["Al", 0.1355, 0.3118, 0.72], ["La", 0.8625, 0.1898, 0.2264], ["Al", 0.6695, 0.692, 0.3066], ["Al", 0.8091, 0.0155, 0.6242], ["Al", 0.3941, 0.1087, 0.3027], ["O", 0.723, 0.3186, 0.3817], ["O", 0.7549, 0.6556, 0.7193], ["O", 0.2592, 0.007, 0.2909], ["Al", 0.1316, 0.7462, 0.8098], ["O", 0.5548, 0.267, 0.7671], ["La", 0.3093, 0.003, 0.0392], ["O", 0.5896, 0.5, 0.625], ["O", 0.9952, 0.2586, 0.7478], ["Al", 0.7389, 0.955, 0.8473], ["O", 0.7245, 0.6631, 0.4649], ["Al", 0.8605, 0.3339, 0.7656], ["La", 0.3985, 0.8844, 0.683], ["O", 0.7165, 0.0942, 0.31], ["O", 0.2877, 0.8076, 0.112], ["O", 0.5925, 0.2327, 0.9975], ["Al", 0.8649, 0.7639, 0.6988], ["Al", 0.5357, 0.1445, 0.8648], ["Al", 0.4574, 0.5649, 0.6785], ["Al", 0.736, 0.9689, 0.3983], ["O", 0.5192, 0.9093, 0.1124], ["Al", 0.7928, 0.5496, 0.8257], ["O", 0.2529, 0.664, 0.8849], ["O", 0.6088, 0.481, 0.0084], ["O", 0.9453, 0.6846, 0.5924], ["O", 0.1221, 0.0215, 0.123], ["Al", 0.7152, 0.5455, 0.1047], ["O", 0.1507, 0.6161, 0.4872], ["Al", 0.8406, 0.3558, 0.4835], ["Al", 0.9838, 0.9009, 0.9208], ["Al", 0.0892, 0.2855, 0.3702], ["O", 0.9415, 0.2863, 0.3946], ["O", 0.4533, 0.9629, 0.3475], ["O", 0.9609, 0.044, 0.5971], ["O", 0.415, 0.612, 0.0615], ["O", 0.9528, 0.6343, 0.3319], ["Al", 0.319, 0.9201, 0.405], ["Al", 0.2535, 0.5367, 0.7889], ["O", 0.8463, 0.9803, 0.9537], ["Al", 0.1833, 0.7631, 0.5278], ["O", 0.1105, 0.5967, 0.7498], ["O", 0.7523, 0.3759, 0.127], ["O", 0.8486, 0.9088, 0.4795], ["O", 0.7863, 0.315, 0.6249], ["O", 0.6979, 0.0666, 0.5261], ["O", 0.4889, 0.0591, 0.7048], ["Al", 0.0885, 0.572, 0.3456], ["O", 0.916, 0.4799, 0.7633], ["O", 0.1204, 0.1466, 0.4403], ["O", 0.9705, 0.7928, 0.8015], ["Al", 0.0865, 0.1644, 0.0736], ["Al", 0.0092, 0.5373, 0.6472], ["O", 0.3628, 0.4497, 0.43], ["O", 0.9364, 0.7998, 0.0442], ["Al", 0.2322, 0.4818, 0.5151], ["O", 0.5155, 0.7053, 0.6436], ["O", 0.7302, 0.6981, 0.1551], ["O", 0.1744, 0.1662, 0.6722], ["O", 0.1921, 0.207, 0.9854], ["O", 0.0157, 0.0449, 0.8462], ["Al", 0.801, 0.7463, 0.0281], ["Al", 0.4646, 0.4957, 0.9732], ["O", 0.1013, 0.864, 0.447], ["Al", 0.1208, 0.0728, 0.2866], ["Al", 0.5615, 0.8775, 0.9697], ["Al", 0.6443, 0.1854, 0.4319], ["Al", 0.4801, 0.2676, 0.1033], ["O", 0.9016, 0.4886, 0.5203], ["O", 0.3903, 0.154, 0.9008], ["O", 0.5056, 0.1847, 0.3763], ["Al", 0.4136, 0.3026, 0.4377], ["Al", 0.6564, 0.3895, 0.2581], ["O", 0.6745, 0.8553, 0.3228], ["O", 0.392, 0.3662, 0.0141], ["Al", 0.8842, 0.123, 0.903], ["O", 0.2051, 0.8036, 0.6798], ["O", 0.8038, 0.5932, 0.9752], ["O", 0.6019, 0.0071, 0.8964], ["O", 0.3583, 0.2522, 0.5838], ["O", 0.7926, 0.0877, 0.7673], ["Al", 0.3019, 0.2794, 0.9238], ["Al", 0.2501, 0.1504, 0.5267], ["O", 0.4287, 0.8324, 0.9065], ["O", 0.5194, 0.3576, 0.2227], ["O", 0.9454, 0.1704, 0.0426], ["Al", 0.5368, 0.8701, 0.2579], ["O", 0.3153, 0.5408, 0.6396], ["O", 0.9821, 0.0184, 0.3122], ["Al", 0.6419, 0.3586, 0.6755], ["Al", 0.0403, 0.1089, 0.7097], ["La", 0.3679, 0.6029, 0.2711], ["O", 0.2319, 0.3789, 0.8209], ["O", 0.1746, 0.6304, 0.2371], ["O", 0.4262, 0.5237, 0.8254], ["O", 0.8156, 0.2672, 0.9008], ["O", 0.4072, 0.146, 0.1521]]}, "run_times": ["r²SCAN and HSE06 on the channel's crystal in our DFT code (8 atoms): 55 s on 16 vCPUs (Intel Xeon).", "melt and quench of the insulator on the channel with PET-MAD, 10 runs (254 atoms): 532 to 3,785 s each on 16 vCPUs (AMD EPYC, Intel Xeon).", "r²SCAN relaxation of the stack in our DFT code, 10 runs (254 atoms): 186 to 644 s each on 16 vCPUs (AMD EPYC, Intel Xeon).", "melt, quench and vibrations of the glass with PET-MAD, on its energy's gradient, 6 runs (120 atoms): 4,517 to 4,738 s each on 4 vCPUs (AMD EPYC).", "r²SCAN relaxation of the glass in our DFT code, 6 runs (120 atoms): 116 to 325 s each on 16 vCPUs (AMD EPYC, Intel Xeon).", "levels of the glass in our DFT code, once with HSE06 and twice with dielectric-dependent PBE0, 6 runs (120 atoms): 191 to 395 s each on 16 vCPUs (AMD EPYC, Intel Xeon)."]}